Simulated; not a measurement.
{"formula": "CaIr3Sn2", "space_group": "P6/mmm", "property": "Mössbauer parameters", "of": {"nucleus": "193Ir"}, "method": {"name": "r²SCAN", "program": "dft", "known_error": "These runs use's own PAW data, which differ from the ground state's."}, "notes": ["Spin–orbit coupling is left out, which can move the gradients at and beside Ir and Sn. In our tests it moved some heavy elements' by next to nothing, and Bi's in Bi₂Se₃ by over half."], "structure": {"cell": {"a": 5.769, "c": 4.117}, "sites": [["Ca", "1a", 0, 0, 0], ["Ir", "3g", 0.5, 0, 0.5], ["Sn", "2c", "1/3", "2/3", 0]], "relaxed_in": "r²SCAN", "starting_structure": "a calculated one from the Alexandria database"}, "values": {"sites": {"Ir": {"isomer_shift_mm_per_s": -0.9, "quadrupole_splitting_mm_per_s": 1.44, "Vzz_1e21_V_per_m2": 9.32, "asymmetry": 0.18, "Vzz_axis": "along c"}}}, "ground_state": {"method": "r²SCAN", "program": "dft", "energy_above_hull_meV_per_atom": 141, "magnetic_order": "none"}, "notes_on_the_results": {"notes": ["The parameters are for atoms at rest. Velocities are for the γ ray of 73 keV. The splitting has the sign of eQVzz, for the ground level's tabulated quadrupole moment Q of +751 mb (Stone, IAEA, INDC(NDS)-0833, 2021).", "At Ir, a coarser mesh of k-points changes the quadrupole splitting by 0.12 mm/s.", "By Löwdin's projections in the DFT code, Ir's d orbitals hold 8.23 electrons, and dxy + dx²−y² − (dxz + dyz)/2 − dz² is −0.05, with z along the axis of Vzz. These counts move charge from anions to cations, so they compare only between sites with like neighbours, and to about 0.03 electron. A positive imbalance makes Vzz more positive, but uneven p orbitals, which aren't counted, often outweigh it.", "The isomer shift is against Ir metal, from the density at the nucleus by a straight line that is fitted to the measured shifts of 7 sites. So few sites make the known error itself unsure, and five of them are complex ions, which we calculated in salts of our own choice."]}, "run_times": {"this_property": ["r²SCAN single point with electric field gradients (6 atoms, 3,920 k-points): 63 s on 4 vCPUs (Intel Xeon).", "r²SCAN single point with electric field gradients on a coarser k-mesh as a check (6 atoms, 1,936 k-points): 22 s on 4 vCPUs (Intel Xeon).", "r²SCAN single point (6 atoms, 972 k-points): 17 s on 4 vCPUs (Intel Xeon).", "Together these used 6.8 vCPU-minutes."]}}